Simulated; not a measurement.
{"formula": "Co3B", "space_group": "Pnma", "property": "Bader charges", "method": {"name": "r²SCAN, with Bader's analysis of the density", "program": "our DFT code", "known_error": "In our tests on over 100 crystals, our DFT code's and VASP's mean charges of an element differed by 0.01 e in the median, and by about 0.3 e at most, in perchlorates, where our DFT code's match a calculation with all the electrons."}, "notes": ["Sites are numbered by element in the order of the structure's list, and are given only where an element's atoms differ by 0.05 e or more.", "A Bader charge is not an oxidation state: in a salt it's usually smaller, and in an alloy it also counts how the atoms share the space.", "Our own script averages the atoms' charges, and gives any maximum of the density on a bond between two like atoms of a non-metal or metalloid to those atoms.", "Electrons between the atoms, as in an electride, count as an atom's unless the density has a maximum there.", "The remaining notes are on the crystal's structure and ground state.", "r²SCAN puts the magnetic metals Cr, Fe and Co too low in energy beside many of their compounds, so one that has been made can seem unstable, most of all where that element is among its competing phases.", "r²SCAN can give a metal moments that are too large, or that the real one lacks, and can choose the wrong order."], "structure": {"cell": {"a": 5.11, "b": 6.571, "c": 4.403}, "sites": [["Co", "4c", 0.0228, 0.25, 0.1344], ["Co", "8d", 0.1838, 0.0594, 0.6507], ["B", "4c", 0.3801, 0.25, 0.9392]], "relaxed_in": "r²SCAN", "starting_structure": "a measured one from the Crystallography Open Database"}, "values": {"mean_charges_e": {"Co": 0.15, "B": -0.45}, "charges_of_unlike_sites_e": {"Co1": 0.19, "Co2": 0.13}, "mean_basin_volumes_Å3": {"Co": 9.9, "B": 7.3}}, "ground_state": {"method": "r²SCAN", "program": "our DFT code", "energy_above_hull_meV_per_atom": 36, "magnetic_order": "ferromagnetic"}, "run_times": {"this_property": ["Our DFT code, r²SCAN single point with Bader charges (16 atoms, 560 k-points, spin-polarised): 64 s on 16 vCPUs (AMD EPYC)."]}}